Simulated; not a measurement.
{"fragment": "HfH(cyclo[CCHCHCHCH])Cp(NH)Cl", "formula": "HfC10H11NCl", "abbreviations": {"Cp": "cyclopentadienyl, C5H5"}, "face": "HfN(100)", "about": "Part of a network of reactions for the thermal atomic layer deposition of HfN on itself. The slab was cut from the crystal at rev-vdW-DF2's lattice (a = 4.529 Å), and is 6.9 Å thick, with its lowest 50% of atoms held and Hf and N outermost. In rev-vdW-DF2 it had the lowest surface energy of 6 endings with the film's own formula, of 6 low-index faces that aren't polar, each in its smallest cell. In rev-vdW-DF2's tests of this slab with Cl, CO and an adatom, a finer k-mesh than the energies' moved an energy of adsorption by up to 0.02 eV (1.1%), a wider cell (where the site was the same) by 0.01 eV (0.6%), and more held layers by 0.07 eV (3.0%), where the percentages are of those energies' mean size. Its low work function can bring the program's warning of density in the vacuum, but 7.5 Å more vacuum moved the energies of NH₃, NH₂ and Br by at most 0.001 eV (0.1% of their binding). Vibrations are taken on a rigid slab, so by the reduced mass the stretch of a bond to one of its N, other than H's, can be a quarter or more too low.", "method": "Plane-wave PAW DFT. rev-vdW-DF2 made the structures and vibrations, from starts that learned potentials proposed, and r²SCAN+rVV10, optB88-vdW and RPBE are single points on those structures. optB88-vdW is close kin to rev-vdW-DF2, so their agreement shows little, and RPBE has no dispersion, so it binds large fragments too weakly. A star marks what is adsorbed. Each fragment is alone in its cell on a clean face, where a film that grows is crowded and rough. Energies are electronic, with no zero-point energy unless they say so. The slab is Hf60N60, with its lowest 60 atoms held, in a cell of 1.54 nm² by 25 Å, with a dipole correction. Its k-mesh is 2×2 shifted for structures and 3×3 shifted for energies, which are extrapolated from a Gaussian smearing of 0.2 eV. Each energy had a search for lower electronic states. rev-vdW-DF2's also tested for a magnet, and the other methods have spin only where it found one. Free molecules and solids were relaxed in rev-vdW-DF2 too, in cells and meshes of their own, and each method has one cutoff for them and the slab. Atoms count as bonded within 1.22 times the sum of their covalent radii plus 0.1 Å, and hollows of different stacking aren't told apart. Wavenumbers are with the slab held still, so by the reduced mass the stretch of a bond to one of its atoms is too low, by up to about half where that atom is much the lighter.", "search": "The learned potential PET-MAD relaxed 112 starts, which were made by docking it at random sites. It then tried 96 changes to the lowest. Another learned potential relaxed 144 more starts. DFT relaxed 3 of the proposed structures.", "known_errors": ["Against 9 binding energies of H, O and small molecules on Ru, Rh and Ir, derived from measurements, the mean absolute error was 0.33 eV (29% of the mean size) in rev-vdW-DF2, 0.49 (43%) in r²SCAN+rVV10, 0.33 (29%) in optB88-vdW and 0.29 (25%) in RPBE. In rev-vdW-DF2, all of them were too strong. RPBE's error is mostly that of NH₃ and two alkanes, which it binds too weakly or not at all. In rev-vdW-DF2, 7 differences between them of over 0.2 eV (0.61 on average) were 25% off, and 100% had the right sign. So rev-vdW-DF2 missed our pass mark (0.2 eV and 25%, with differences under 50% off and 85% right in sign). Trends between faces are barely tested. No measured case had a halogen, a precursor or a large ligand, or was on Mo or a compound.", "In all 26 whole reactions that were checked against tabulated enthalpies (of metal halides, carbonyls and RuO₄), all four methods put the way from the gaseous precursor to the film too far uphill, by a mean 1.6 to 1.9 eV a molecule (47% to 57% of the mean size). Their spread doesn't show this error, and how it's shared among the steps is unknown.", "A random 75 early fragments were searched again, about three times as hard and from another seed. In rev-vdW-DF2 that found a state over 0.1 eV lower (3% of a mean formation energy) in 6 of them, by at most 0.8 eV. The larger ones among them had had about 50 to 65 starts on PET-MAD, where later ones have 112."], "first_starts_that_became_something_else_on_PET-MAD": {"HfH(cyclo[CCHCHCHCH])Cp(NH)* + Cl*": 17, "Hf(cyclo[CCHCHCHCH])(NH2)CpCl*": 16, "Hf(cyclo[CCHCHCHCH])(CpH)(NH)Cl*": 7, "HfH(cyclo[C(NH)CHCHCHCH])CpCl*": 7, "others": 44}, "formation_energy_eV": {"reaction": "Hf(solid) + 10 CH4(g) + HCl(g) + NH3(g) → HfH(cyclo[CCHCHCHCH])Cp(NH)Cl* + 16.5 H2(g)", "rev-vdW-DF2": 3.58, "r²SCAN+rVV10": 3.88, "optB88-vdW": 2.93, "RPBE": 7.31, "range": "4.38 eV, 99% of their mean size (0.95 eV without RPBE)", "signs": "agree"}, "in_rev-vdW-DF2": {"bonded": "Hf to 4 Hf and 1 N; C to 1 Hf (×2); Cl to 1 Hf; H to 1 Hf; N to 1 Hf", "bonds_to_the_slab_Å": {"Hf1–N(s)": [2.6], "Hf1–Hf(s)": [3.34, 3.39, 3.53, 3.81], "C12–Hf(s)": [2.31], "C13–Hf(s)": [2.83], "Cl21–Hf(s)": [2.53], "H22–Hf(s)": [2.01], "N23–Hf(s)": [2.07]}, "own_bonds_Å": {"Hf1–C2": 2.52, "Hf1–C4": 2.54, "C2–C4": 1.42, "Hf1–C6": 2.55, "C4–C6": 1.42, "Hf1–C8": 2.52, "C6–C8": 1.42, "Hf1–C10": 2.51, "C2–C10": 1.42, "C8–C10": 1.42, "Hf1–C12": 2.38, "C12–C13": 1.45, "C13–C15": 1.42, "C15–C17": 1.42, "C12–C19": 1.45, "C17–C19": 1.42, "Hf1–Cl21": 2.76, "Hf1–H22": 2.06, "Hf1–N23": 2.05}, "bader_charge_e": -1.9, "bader_charges_e": {"Hf1": 2.17, "C2": -0.14, "C4": -0.15, "C6": -0.12, "C8": -0.15, "C10": -0.15, "C12": -0.63, "C13": -0.18, "C15": -0.12, "C17": -0.12, "C19": -0.17, "Cl21": -0.72, "N23": -1.42}, "work_function_eV": {"clean": 2.87, "with_it": 3.32}, "d_band_centre_of_the_bonded_atoms_when_clean_eV": 1.44, "largest_move_of_a_slab_atom_Å": 0.32, "wavenumbers_cm-1": "47 59 62 76 82 91 112 119 138 149 182 193 221 233 254 255 266 280 361 457 521 563 577 594 601 605 652 692 717 727 788 795 800 814 818 831 835 836 840 882 909 948 990 1007 1011 1013 1037 1057 1057 1094 1122 1130 1244 1250 1319 1366 1367 1384 1385 1427 1430 1434 3037 3049 3083 3099 3132 3134 3147 3157 3163 3431", "poses_and_their_eV_above_it_on_the_structures_mesh": [["Hf to 4 Hf and 1 N; C to 1 Hf (×2); Cl to 1 Hf; H to 1 Hf; N to 1 Hf", 0.0], ["Hf to 2 Hf; C to 2 Hf; C to 1 Hf (×4); Cl to 1 Hf; H to 1 Hf; N to 2 Hf", 0.86]], "structure_Å": "Hf1 0.00 0.00 2.67; C2 0.26 -1.27 4.83; H3 0.72 -2.26 4.76; C4 -1.12 -0.98 4.73; H5 -1.91 -1.71 4.58; C6 -1.28 0.42 4.83; H7 -2.22 0.96 4.80; C8 0.00 1.00 4.98; H9 0.21 2.06 5.08; C10 0.96 -0.05 4.98; H11 2.04 0.07 5.06; C12 -2.04 1.14 2.22; C13 -3.39 0.63 2.40; H14 -3.64 -0.43 2.47; C15 -4.27 1.69 2.74; H16 -5.32 1.59 3.01; C17 -3.51 2.89 2.76; H18 -3.88 3.87 3.05; C19 -2.18 2.56 2.44; H20 -1.32 3.24 2.51; Cl21 2.28 -1.55 2.49; H22 -0.80 -1.76 1.97; N23 1.21 1.59 2.22; H24 1.62 2.18 2.95; Hf(s) -1.67 0.99 -0.05; Hf(s) 1.48 1.76 0.18; Hf(s) -0.86 -2.14 0.00; Hf(s) 2.29 -1.39 -0.03; N(s) 0.30 -0.17 0.09; Hf(s) -4.71 0.21 -0.07"}, "doubts": ["Some of these results are doubtful; see the notes after them."], "notes_on_the_results": {"doubts": ["In DFT 1 of its 3 starts didn't stay whole, and the lowest of those became HfH(cyclo[CCHCHCHCH])Cp(NH)* + Cl*, so this minimum may be a high and short-lived one, whose energy is no guide to how strongly the face binds it."]}, "run_times": ["a search for a fragment's poses with the learned potential PET-MAD (144 atoms): 1,897 s on 16 vCPUs (Intel Xeon).", "relaxations with a learned potential, and not DFT (144 atoms): 42 s on one shared H100.", "rev-vdW-DF2 relaxation of a slab, 4 runs (120 to 144 atoms): 125 to 1,372 s each on 16 vCPUs (AMD EPYC, Intel Xeon).", "a run of the DFT code that needed more memory, 2 runs (120 to 144 atoms): 320 to 1,107 s each on 16 vCPUs (AMD EPYC, Intel Xeon).", "rev-vdW-DF2 single point on a slab, with a search for lower electronic states, 2 runs (120 to 144 atoms): 495 to 928 s each on 32 vCPUs (AMD EPYC).", "r²SCAN+rVV10 single point on a slab, with a search for lower electronic states, 2 runs (120 to 144 atoms): 825 to 899 s each on 16 vCPUs (AMD EPYC, Intel Xeon).", "optB88-vdW single point on a slab, with a search for lower electronic states, 2 runs (120 to 144 atoms): 219 to 415 s each on 16 vCPUs (AMD EPYC, Intel Xeon).", "RPBE single point on a slab, with a search for lower electronic states, 2 runs (120 to 144 atoms): 156 to 162 s each on 16 vCPUs (AMD EPYC).", "rev-vdW-DF2 single point on a slab, with a search for lower electronic states (120 atoms): 70 s on 16 vCPUs (AMD EPYC).", "rev-vdW-DF2 force constants of an adsorbate by finite differences in the DFT code, 4 runs (144 atoms): 1,682 to 4,691 s each on 16 vCPUs (AMD EPYC, Intel Xeon)."]}